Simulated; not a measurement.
{"formula": "BaYCl5", "space_group": "C2/c", "property": "orbital make-up of the electronic states", "method": {"name": "r²SCAN+rVV10, with Löwdin's projections of the states", "program": "our DFT code", "known_error": "In our tests on 61 crystals, our DFT code and VASP agreed within 0.05 eV on a centre and 1 point on a share nine times in ten, but another choice of orbitals often changes a share by 10 to 60% of itself, and typically moves a centre by 0.1 eV, or by 0.3 for an early metal's d and 0.7 for a metal's p."}, "notes": ["Our DFT code projects the states on free atoms' orbitals, made orthogonal by Löwdin's method, and our own script averages over energy, so counts and shares are approximate.", "A shell's centre is the mean energy of the middle 80% of its filled states, over all its element's atoms, and its marks are the means around their 10% and 90% points. Its count includes its share of the bonds, so a formally empty shell has one too.", "Energies are from the valence-band top, and states are counted down to −17 eV. A shell may have gaps between its marks, so its centre is a mean and needn't be a level. Weight in a distant band can pull a mark far out, and the centre too.", "The shares of the highest filled and the lowest empty state are means over any states that are degenerate with them. Those within 0.3 eV can differ, since a flatter band nearby can outweigh that state.", "The rest of the states lies in shells that aren't named, such as most elements' outer s, or in no orbital, as between the atoms. Most metals' empty p shells aren't projected on, so their neighbours' counts and shares take in part of that weight.", "The empty d shell of Ba is projected on for the shares, and not for the counts.", "The d shells of Ba and Y are wide enough to take in part of the neighbours' states, so their weight in the filled states can be too high.", "These states are calculated without spin–orbit coupling, which would split Ba 5p.", "The remaining notes are on the crystal's structure and ground state.", "The gap of a halide in r²SCAN+rVV10 is typically 25 to 35% too narrow, by our tests."], "caution": "The crystal's structure or ground state is in some doubt; see the notes after the results.", "values": {"filled_shells": {"Ba 5p": {"electrons_per_atom": 6.0, "centre_eV": -11.01, "lower_mark_eV": -11.4, "upper_mark_eV": -10.9}, "Y 4d": {"electrons_per_atom": 1.6, "centre_eV": null, "lower_mark_eV": null, "upper_mark_eV": -1.2}, "Cl 3p": {"electrons_per_atom": 5.6, "centre_eV": -1.5, "lower_mark_eV": -2.7, "upper_mark_eV": -0.4}}, "shares_within_0.3_eV_of_the_valence_band_top_percent": {"Cl 3p": 96, "Y 4d": 2, "Ba 5d": 1, "the rest": 1}, "shares_within_0.3_eV_of_the_conduction_band_bottom_percent": {"Y 4d": 81, "Cl 3p": 8, "Ba 5d": 5, "the rest": 6}, "shares_of_the_highest_filled_state_percent": {"Cl 3p": 99, "the rest": 1}, "shares_of_the_lowest_empty_state_percent": {"Y 4d": 79, "Ba 5d": 9, "Cl 3p": 6, "the rest": 5}}, "structure": {"cell": {"a": 11.099, "b": 7.59, "c": 10.611, "beta": 111.57}, "sites": [["Ba", "4e", 0, 0.4842, 0.25], ["Y", "4a", 0, 0, 0], ["Cl", "4e", 0, 0.0609, 0.25], ["Cl", "8f", 0.1045, 0.3144, 1.022], ["Cl", "8f", 0.2169, 0.1559, 0.6313]], "relaxed_in": "r²SCAN+rVV10", "starting_structure": "a calculated one from the Materials Project"}, "ground_state": {"method": "r²SCAN+rVV10", "program": "our DFT code", "energy_above_hull_meV_per_atom": 97, "magnetic_order": "none"}, "notes_on_the_results": {"notes": ["Part of Y 4d lies far down, among the s bands, which pull its lower mark down to −13.7 eV, and can pull its centre too, which comes out at −3.72 eV, so neither is given as a value.", "The highest energy at which Ba 5p holds most of the states is −10.80 eV, and the next band begins 7.20 eV above that.", "The remaining notes are on the crystal's structure and ground state.", "The crystal's relaxation moved far from the starting structure.", "The crystal lies 97 meV per atom above another structure of this formula, one from the Materials Project in space group C2/c too but with its atoms arranged differently."]}, "run_times": {"this_property": ["Our DFT code, r²SCAN+rVV10 single point with density of states, 2 runs (14 atoms, 48 k-points, 486-point k-mesh for the density of states): 40 to 44 s each on 16 vCPUs (Intel Xeon).", "Of these, the runs added for the analysis of the shells (methods run: r²SCAN+rVV10) used 12 vCPU-minutes.", "Of these, the runs added for the analysis of the band edges (methods run: r²SCAN+rVV10) used 11 vCPU-minutes.", "A calculation may also rest on runs that weren't added for it."]}}